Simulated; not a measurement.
{"formula": "Ba4Zn3Al", "space_group": "Pmm2", "property": "surface energy and work function", "of": {"face": "(0 1 1)", "terminations": ["half a plane of Ba, with 2 Ba at 1.48 Å and ZnAl at 3.00 Å beneath it as cut", "half a plane of Ba, with 2 Zn at 1.52 Å beneath it as cut"]}, "method": {"name": "r²SCAN on a slab", "program": "dft", "known_error": "In our r²SCAN tests, work functions were 0.2 eV too low on average and up to 0.7 (37 faces of 16 crystals), and five elements' mean surface energies within 21% of measurement; compounds' are untested."}, "notes": ["Those differ slightly, which adds to the error of any difference between the runs, and can by itself fail a check.", "The surface stress is rough: in our test on one face of a metal, it went from 0.8 to 1.9 N/m with the mesh and the thickness.", "The cut leaves half of one plane on each side, and a face that ends in a whole plane can have very different values.", "The slab's two sides differ, so its energy and stress are their means, and any pair of numbers is in the order of the terminations.", "The slab is bare and stoichiometric. A learned potential (PET-OMat) chose its cut and starting positions, from which r²SCAN relaxed it, with its middle held. A reconstruction may have been missed, and no other thickness was tried."], "structure": {"cell": {"a": 4.672, "b": 5.423, "c": 11.156}, "sites": [["Ba", "1a", 0, 0, 0], ["Ba", "1b", 0, 0.5, 0.4967], ["Ba", "1c", 0.5, 0, 0.3064], ["Ba", "1d", 0.5, 0.5, 0.7954], ["Zn", "1a", 0, 0, 0.6854], ["Zn", "1b", 0, 0.5, 0.1924], ["Zn", "1c", 0.5, 0, 0.6108], ["Al", "1d", 0.5, 0.5, 0.1124]], "relaxed_in": "r²SCAN", "starting_structure": "a calculated one from the Alexandria database", "slab": {"atoms": 24, "thickness_A": 14.6, "surface_cell": {"a": 4.67, "b": 12.4, "gamma": 90.0}}}, "values": {"mean_surface_energy_J_per_m2": 0.6, "work_function_eV": [2.47, 2.37], "mean_tensile_surface_stress_averaged_over_directions_N_per_m": 0.1, "outer_atoms_move_out_from_slab_middle_A": [{"Ba": -0.18}, {"Ba": -0.13}]}, "ground_state": {"method": "r²SCAN", "program": "dft", "energy_above_hull_meV_per_atom": 11, "magnetic_order": "none"}, "notes_on_the_results": {"notes": ["The cut breaks 17.3 Ba–Zn (3.39 to 3.80 Å), 10.4 Ba–Ba (4.14 to 4.24 Å) and 5.2 Ba–Al (3.47 to 3.79 Å) bonds per nm², for the two new faces together.", "Another cut of this face gives 0.52 J/m², as the mean of its two sides."]}, "run_times": {"this_property": ["The learned potential PET-OMat, first guess at the structure, which DFT may not use (8 atoms): 10 s on 4 vCPUs (AMD EPYC).", "The learned potential PET-OMat, screening and relaxations of candidate slabs, 3 runs (at most 112 atoms): from 25 s (1 face) to 2.3 min (12 faces) on 16 vCPUs, summing to 3.9 min.", "r²SCAN relaxation in a fixed cell, 2 runs (8 atoms, 56 k-points, cell with vacuum, 4 steps): 2.3 to 2.4 min each on 4 vCPUs (AMD EPYC).", "r²SCAN single point, 2 runs (8 atoms, 120 k-points, cell with vacuum): 75 to 86 s each on 4 vCPUs (Intel Xeon).", "r²SCAN single point (8 atoms, 720 k-points): 22 s on 16 vCPUs (AMD EPYC).", "r²SCAN single point (8 atoms, 840 k-points): 1.9 min on 4 vCPUs (Intel Xeon 6975P-C).", "r²SCAN relaxation in a fixed cell, 3 runs (24 atoms, cell with vacuum): from 22 s (24 k-points, 4 steps) to 1.9 min (32 k-points, 6 steps) on 16 vCPUs, summing to 3.4 min.", "r²SCAN single point, 4 runs: from 20 s (8 atoms, 720 k-points) to 80 s (24 atoms, 60 k-points, cell with vacuum) on 16 vCPUs, summing to 2.6 min.", "Together these used 3.4 vCPU-hours.", "These runs were for 5 cuts of its faces together."]}}